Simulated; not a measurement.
{"formula": "SrBi(BO3)2", "space_group": "C2/c", "property": "optical response and colour of a metal", "method": {"name": "r²SCAN", "program": "dft", "known_error": "In our tests on 21 metals, its reflectance near 633 nm missed the measured one by 4 percentage points in the median, but by 19 to 28 in copper, TiN and AuAl₂, and in an earlier test by 38 in VN."}, "notes": ["The spectrum is that of independent particles, without local fields or spin–orbit coupling. The free electrons' damping isn't calculated, but taken as 0.1 eV. The transitions between bands are smeared by 0.1 eV, and their lifetimes, which would smooth peaks and dips, are left out.", "A reflectance is a flat surface's at normal incidence, and the colour is that of its mirror reflection in daylight. They and ε are means over polarisations. The film is free-standing and has that mean ε, and the sunlight is AM1.5G. The sphere is far smaller than the wavelength, and a value for a range is a mean over photon energy. The dip is the lowest clear local minimum from 390 to 750 nm, and its place is only rough.", "The lowest plasmon is taken as the first energy at which ε₁ rises through zero with an ε₂ under 2, or under 5 if that zero is sharp. The strongest peak of energy loss can lie far higher."], "caution": "The crystal's structure or ground state is in some doubt; see the notes after the results.", "structure": {"cell": {"a": 8.777, "b": 9.703, "c": 6.547, "beta": 107.91}, "sites": [["Sr", "4e", 0, 0.1153, 0.25], ["Bi", "4e", 0, 0.6731, 0.25], ["B", "8f", 0.2266, 0.4055, 0.2261], ["O", "8f", 0.1112, 0.3187, 0.1081], ["O", "8f", 0.1213, 0.14, 0.6591], ["O", "8f", 0.2111, 0.4545, 0.7452]], "relaxed_in": "r²SCAN", "starting_structure": "a calculated one from the Alexandria database"}, "values": {"unscreened_plasma_energy_of_free_electrons_eV": 2.09, "least_unscreened_plasma_energy_over_polarisations_eV": 0.28, "polarisation_of_plasmon_and_onset": "in the direction in which the crystal conducts best", "lowest_plasmon_eV": 1.13, "interband_onset_eV": 1.24, "width_of_clear_window_above_plasmon_eV": 0.12, "reflectance_percent": {"450 nm": 13, "550 nm": 14, "633 nm": 11, "650 nm": 9}, "permittivity_at_633_nm": {"ε1": 3.6, "ε2": 0.96}, "dip_in_reflectance": {"wavelength_nm": 690, "reflectance_percent": 7}, "interband_ε2": {"0.5 eV": 0.0, "0.75 eV": 0.0, "1 eV": 0.0, "1.25 eV": 0.65, "1.5 eV": 2.3, "2 eV": 1.1, "3 eV": 1.4, "5 eV": 0.91}, "colour_CIELAB": {"L*": 43, "a*": -6, "b*": 3, "C*": 6}, "sunlight_absorbed_by_an_opaque_piece_percent": 81, "daylight_through_a_10_nm_film_percent": 80, "width_of_hyperbolic_range_eV": 0.79, "absorption_of_a_small_sphere_in_water_um2_per_um3": {"400 to 700 nm": 10, "700 to 1350 nm": 9.2}, "mean_interband_ε2_from_800_to_2500_nm": 0.58}, "ground_state": {"method": "r²SCAN", "program": "dft", "energy_above_hull_meV_per_atom": 63, "magnetic_order": "none"}, "notes_on_the_results": {"notes": ["The free electrons' plasma energy is 2.09 eV (2.7 along b, 2.4 along a and 0.3 perpendicular to the ab plane). The plasmon is given for light polarised in the direction in which the crystal conducts best. With the transitions between bands, the lowest plasmon lies at 1.13 eV, where that polarisation's ε₁ rises through zero and ε₂, with the free electrons' part, is 0.64.", "Up to 8 eV, the mean ε₂ of the transitions between bands has local peaks of 2.4 at 1.5 eV, 2.3 at 2.4 eV and 1.4 at 5.6 eV. For light polarised in the direction in which the crystal conducts best, the ε₂ of the transitions between bands first reaches 1 at 1.24 eV. It stays under 1 from the plasmon up to 1.24 eV, which is a clear window of 0.12 eV.", "At 633 nm, depending on the polarisation, the reflectance runs from 7 to 14%, a contrast of 7 points.", "Between 0.5 and 5 eV, a small sphere of it in water absorbs with its most prominent peak at 0.93 eV, where its cross-section for each volume is 41 μm² per μm³ and ε is −3.4 + 0.90i for the polarisation that absorbs most. The sphere's plasmon needs ε₁ near −3.5 and a small ε₂.", "From 0.3 eV, the lowest energy that is looked at, to 1.09 eV the crystal is hyperbolic: ε₁ is negative for one polarisation and positive for another, and in both larger in size than ε₂. The loss matters least at 0.70 eV, where ε is −10 + 2.1i along b and 3.9 + 0.03i nearly perpendicular to the ab plane. Its upper end is set by the negative ε₁, and just beyond it ε is −0.46 + 0.61i along b.", "The remaining notes are on the crystal's structure and ground state.", "By the formula's charges, its Bi has a partly filled s shell, so in the real crystal those ions may split into two valences and open a gap. In our tests BaBiO₃, SrBiO₃ and BiO₂ were metals with one Bi site, but had gaps in lower forms with two."]}, "run_times": {"this_property": ["r²SCAN single point with independent-particle optics (20 atoms, 240 k-points, 93 empty bands): 13 min on 16 vCPUs (AMD EPYC)."]}}